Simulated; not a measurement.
{"formula": "YMg2Ga9", "space_group": "P4/mmm", "property": "optical response and colour of a metal", "method": {"name": "r²SCAN", "program": "dft", "known_error": "In our tests on 21 metals, its reflectance near 633 nm missed the measured one by 4 percentage points in the median, but by 19 to 28 in copper, TiN and AuAl₂, and in an earlier test by 38 in VN."}, "notes": ["The spectrum is that of independent particles, without local fields or spin–orbit coupling. The free electrons' damping isn't calculated, but taken as 0.1 eV. The transitions between bands are smeared by 0.1 eV, and their lifetimes, which would smooth peaks and dips, are left out.", "A reflectance is a flat surface's at normal incidence, and the colour is that of its mirror reflection in daylight. They and ε are means over polarisations. The film is free-standing and has that mean ε, and the sunlight is AM1.5G. The sphere is far smaller than the wavelength, and a value for a range is a mean over photon energy.", "The lowest plasmon is taken as the first energy at which ε₁ rises through zero with an ε₂ under 2, or under 5 if that zero is sharp. The strongest peak of energy loss can lie far higher. Over 8 eV ε₁ often grazes zero, so the plasmon can be many eV wide, and another zero could have counted. Its energy hasn't been tested against measurement."], "structure": {"cell": {"a": 4.171, "c": 12.556}, "sites": [["Y", "1a", 0, 0, 0], ["Mg", "2g", 0, 0, 0.336], ["Ga", "1c", 0.5, 0.5, 0], ["Ga", "2e", 0, 0.5, 0.5], ["Ga", "2h", 0.5, 0.5, 0.3336], ["Ga", "4i", 0, 0.5, 0.1766]], "relaxed_in": "r²SCAN", "starting_structure": "a calculated one from the Alexandria database"}, "values": {"unscreened_plasma_energy_of_free_electrons_eV": 7.24, "least_unscreened_plasma_energy_over_polarisations_eV": 6.68, "polarisation_of_plasmon_and_onset": "across c", "lowest_plasmon_eV": 13.93, "interband_onset_eV": null, "reflectance_percent": {"450 nm": 81, "550 nm": 83, "633 nm": 83, "650 nm": 83}, "permittivity_at_633_nm": {"ε1": -36, "ε2": 28}, "interband_ε2": {"0.5 eV": 183, "0.75 eV": 83, "1 eV": 71, "1.25 eV": 70, "1.5 eV": 52, "2 eV": 27, "3 eV": 10, "5 eV": 3.4}, "plasmonic_quality_−ε1/ε2_at_633_nm": 1.3, "colour_CIELAB": {"L*": 93, "a*": 0, "b*": 1, "C*": 1}, "sunlight_absorbed_by_an_opaque_piece_percent": 17, "daylight_through_a_10_nm_film_percent": 11, "width_of_hyperbolic_range_eV": 0.0, "absorption_of_a_small_sphere_in_water_um2_per_um3": {"400 to 700 nm": 6.0, "700 to 1350 nm": 1.5}, "mean_interband_ε2_from_800_to_2500_nm": 81}, "ground_state": {"method": "r²SCAN", "program": "dft", "energy_above_hull_meV_per_atom": 87, "magnetic_order": "none"}, "notes_on_the_results": {"notes": ["The free electrons' plasma energy is 7.24 eV (7.5 across c and 6.7 along c). The plasmon is given for light polarised across c, where the crystal conducts best. With the transitions between bands, the lowest plasmon lies at 13.93 eV, where that polarisation's ε₁ rises through zero and ε₂, with the free electrons' part, is 0.09.", "For light polarised across c, the ε₂ of the transitions between bands is already over 1 at 0.3 eV, the lowest energy that is looked at, so no onset is given. A clear window, in which it stays under 1 just above the plasmon, is looked for only where the plasmon lies under 5 eV.", "The absorption of a small sphere of it in water has no strong, clear peak between 0.5 and 5 eV, but rises to 65 μm² per μm³ by 5 eV. The sphere's plasmon needs ε₁ near −3.5 and a small ε₂."]}, "run_times": {"this_property": ["r²SCAN single point with independent-particle optics (12 atoms, 288 k-points, 147 bands, k·p interpolation between the k-points): 1.9 min on 4 vCPUs (AMD EPYC)."]}}